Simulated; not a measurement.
{"formula": "Fe3Ir4Al8", "space_group": "Pm-3m", "property": "orbital make-up of the electronic states", "method": {"name": "r²SCAN, with Löwdin's projections of the states", "program": "our DFT code", "known_error": "In our tests on 61 crystals, our DFT code and VASP agreed within 0.05 eV on a centre and 1 point on a share nine times in ten, but another choice of orbitals often changes a share by 10 to 60% of itself, and typically moves a centre by 0.1 eV, or by 0.3 for an early metal's d and 0.7 for a metal's p."}, "notes": ["Our DFT code projects the states on free atoms' orbitals, made orthogonal by Löwdin's method, and our own script averages over energy, so counts and shares are approximate.", "A shell's centre is the mean energy of the middle 80% of its filled states, over all its element's atoms, and its marks are the means around their 10% and 90% points. Its count includes its share of the bonds, so a formally empty shell has one too.", "Energies are from the Fermi level, and states are counted down to −12 eV, or −17 for Al 3p. A shell may have gaps between its marks, so its centre is a mean and needn't be a level. Weight in a distant band can pull a mark far out, and the centre too.", "Densities of states are of both spins, and are converged to about 5%, except beside narrow peaks and in dips. Those at the Fermi level are averaged over about 0.1 eV, so beside a steep edge they take in its tail.", "The rest of the states lies in shells that aren't named, such as most elements' outer s, or in no orbital, as between the atoms. Most metals' empty p shells aren't projected on, so their neighbours' counts and shares take in part of that weight.", "These states are calculated without spin–orbit coupling, which would split Ir 5d.", "The remaining notes are on the crystal's structure and ground state.", "r²SCAN puts the magnetic metals Cr, Fe and Co too low in energy beside many of their compounds, so one that has been made can seem unstable, most of all where that element is among its competing phases.", "r²SCAN can give a metal moments that are too large, or that the real one lacks, and can choose the wrong order."], "structure": {"cell": {"a": 5.86}, "sites": [["Fe", "3c", 0, 0.5, 0.5], ["Ir", "1b", 0.5, 0.5, 0.5], ["Ir", "3d", 0.5, 0, 0], ["Al", "8g", 0.252, 0.252, 0.252]], "relaxed_in": "r²SCAN", "starting_structure": "a guess, made by putting other elements into another crystal's structure, and relaxing or resizing it with learned potentials"}, "values": {"filled_shells": {"Fe 3d": {"electrons_per_atom": 7.1, "centre_eV": -1.29, "lower_mark_eV": -3.9, "upper_mark_eV": -0.3}, "Ir 5d": {"electrons_per_atom": 8.3, "centre_eV": -3.35, "lower_mark_eV": -5.6, "upper_mark_eV": -1.3}, "Al 3p": {"electrons_per_atom": 2.1, "centre_eV": -4.27, "lower_mark_eV": -8.1, "upper_mark_eV": -1.1}}, "states_at_the_fermi_level_per_eV_per_atom": 0.34, "mean_states_per_eV_per_atom_in_ranges_from_the_fermi_level": {"−1.5 to 0 eV": 0.97, "−0.3 to 0 eV": 0.6, "0 to 0.3 eV": 0.25, "0 to 1.5 eV": 0.34}, "shares_at_the_fermi_level_percent": {"Fe 3d": 55, "Al 3p": 22, "Ir 5d": 13, "the rest": 9}, "states_at_the_fermi_level_per_eV_per_atom_of_its_element": {"Fe 3d": 0.93, "Ir 5d": 0.17, "Al 3p": 0.14}}, "ground_state": {"method": "r²SCAN", "program": "our DFT code", "energy_above_hull_meV_per_atom": 18, "magnetic_order": "antiferromagnetic"}, "notes_on_the_results": {"notes": ["Within 1.5 eV of the Fermi level the density of states, per eV and atom and averaged over about 0.1 eV, is highest (1.17) at −1.00 eV. It stays above half of that from −2.18 to −0.12 eV, which reaches beyond those 1.5 eV. Within 1.5 eV of the Fermi level it is lowest (0.068) at +0.65 eV."]}, "run_times": {"this_property": ["Our DFT code, r²SCAN single point with density of states (30 atoms, 6×6×6 k-mesh, 10×10×10 k-mesh for the density of states, spin-polarised): 1.8 min on 16 vCPUs (AMD EPYC)."]}}